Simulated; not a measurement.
{"formula": "Hf4Co3Ir", "space_group": "R-3m", "property": "Bader charges", "method": {"name": "r²SCAN, with Bader's analysis of the density", "program": "our DFT code", "known_error": "In our tests on over 100 crystals, our DFT code's and VASP's mean charges of an element differed by 0.01 e in the median, and by about 0.3 e at most, in perchlorates, where our DFT code's match a calculation with all the electrons."}, "notes": ["Sites are numbered by element in the order of the structure's list, and are given only where an element's atoms differ by 0.05 e or more.", "A Bader charge is not an oxidation state: in a salt it's usually smaller, and in an alloy it also counts how the atoms share the space.", "Our own script averages the atoms' charges, and gives any maximum of the density on a bond between two like atoms of a non-metal or metalloid to those atoms.", "Electrons between the atoms, as in an electride, count as an atom's unless the density has a maximum there.", "The values leave out spin–orbit coupling.", "The remaining notes are on the crystal's structure and ground state.", "r²SCAN can give a metal moments that are too large, or that the real one lacks, and can choose the wrong order."], "values": {"mean_charges_e": {"Hf": 1.49, "Co": -1.17, "Ir": -2.44}, "charges_of_unlike_sites_e": {"Hf1": 1.55, "Hf2": 1.42, "Co1": -1.36, "Co2": -1.07}, "mean_basin_volumes_Å3": {"Hf": 13.6, "Co": 17.2, "Ir": 25.0}}, "structure": {"cell": {"a": 4.523, "c": 22.192}, "sites": [["Hf", "6c", 0, 0, 0.1231], ["Hf", "6c", 0, 0, 0.373], ["Co", "3a", 0, 0, 0], ["Co", "6c", 0, 0, 0.2503], ["Ir", "3b", 0, 0, 0.5]], "relaxed_in": "r²SCAN", "starting_structure": "a calculated one from the Alexandria database"}, "ground_state": {"method": "r²SCAN", "program": "our DFT code", "energy_above_hull_meV_per_atom": 0, "magnetic_order": "ferromagnetic"}, "run_times": {"this_property": ["Our DFT code, r²SCAN single point with Bader charges (8 atoms, 864 k-points, spin-polarised): 35 s on 16 vCPUs (AMD EPYC)."]}}